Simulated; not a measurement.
{"material": "amorphous Ta₀.₉Sr₀.₁O₁.₇₁N₀.₄₃ on InP", "family": "amorphous insulators on silicon, germanium and other cubic channels", "design": {"channel": "InP", "host": "Ta", "guest": "Sr", "share": 0.1, "nitrogen": 0.2}, "what": "one cell of amorphous Ta₀.₉Sr₀.₁O₁.₇₁N₀.₄₃", "formula": "Sr3Ta27N13O51", "method": "Quenched from the melt with the learned potential PET-MAD, which also gave the vibrations, and relaxed with its cell in r²SCAN (our DFT code). The gap with vibrations is from one snapshot, so its difference from the gap at rest is noisy. A gap is at Γ. It passes over one filled level for every 20 anions, and up to as many empty ones that are spread over fewer than ten atoms. The optical permittivity is from r²SCAN in VASP.", "check_against_measurements": {"summary": "This method failed its check, against internal photoemission from one group on 12 channels and photoemission from seven groups on silicon. Between channels, a change in the insulator's conduction edge over the channel's valence edge was 0.68 eV off (root mean square), where 0.5 was allowed and predicting no change gives 0.70. A change of insulator was 0.69 eV off for electrons, against 0.64, and 0.87 for holes, against 0.92. Without silica, both were about twice as far off as predicting no change. Against internal photoemission, the conduction edges of insulators other than silica lay 0.5 eV too low on silicon, on average, and 0.5 eV too high on germanium. Barriers for holes were 0.7 eV too high on average, and Al₂O₃'s and HfO₂'s on silicon 0.9 to 2.3 eV too high. Nine of the alloy channels weren't compared, SiGe among them. The channel's gap, which the barrier for electrons subtracts, is unchecked, as are the density, the permittivity and the bonds.", "properties": {}}, "caveats": ["By our own rule, a cell is partly crystallised if its cations' strongest Bragg peak is over half a perfect crystal's. Glassy ones have 0.15 to 0.4 of it, and some lie between.", "The hybrid's gaps of these glasses can miss those of real films by about 2 eV either way. Silica's is 9.9 eV against a measured 8.9 (Afanas'ev and Stesmans, 2000)."], "quench_ps": 13.8, "partly_crystallised": false, "density_g_cm3": 7.911, "optical_permittivity_zz": 4.819, "gap_ev": {"r2scan": 3.296, "hse06": 4.165, "dielectric_dependent_pbe0": 4.577, "dielectric_dependent_pbe0_with_vibrations": 4.211}, "cations": {"Sr": {"anions_around": 6.667, "median_bond_angstrom": 2.606}, "Ta": {"anions_around": 5.852, "median_bond_angstrom": 1.991}}, "largest_force_left_ev_angstrom": 0.378, "structure_from_learned_potential": {"lattice_angstrom": [[11.11, 0.0, 0.0], [0.0, 11.11, 0.0], [0.0, 0.0, 11.11]], "sites_fractional": [["N", 0.5329, 0.04, 0.966], ["Ta", 0.308, 0.6789, 0.5348], ["O", 0.1458, 0.2737, 0.9129], ["O", 0.2143, 0.4473, 0.803], ["Ta", 0.2418, 0.4336, 0.972], ["Ta", 0.9051, 0.9251, 0.3575], ["N", 0.6697, 0.8876, 0.6125], ["N", 0.4149, 0.8171, 0.5466], ["O", 0.3081, 0.321, 0.6176], ["O", 0.6515, 0.4907, 0.3204], ["Ta", 0.0419, 0.7176, 0.5882], ["O", 0.0543, 0.3286, 0.6746], ["Ta", 0.0195, 0.1579, 0.9666], ["O", 0.5968, 0.7924, 0.8534], ["O", 0.3932, 0.82, 0.0266], ["Ta", 0.2848, 0.7018, 0.12], ["Ta", 0.0653, 0.5479, 0.3309], ["N", 0.2178, 0.6563, 0.676], ["Ta", 0.0154, 0.8481, 0.0377], ["N", 0.1554, 0.8704, 0.6144], ["O", 0.4052, 0.5413, 0.5098], ["Sr", 0.6157, 0.5468, 0.8992], ["O", 0.3722, 0.2079, 0.8097], ["O", 0.502, 0.297, 0.5027], ["O", 0.9565, 0.2373, 0.1016], ["O", 0.9623, 0.9953, 0.9768], ["O", 0.1692, 0.6892, 0.4378], ["O", 0.759, 0.3097, 0.2327], ["O", 0.618, 0.1874, 0.7454], ["N", 0.9866, 0.5566, 0.4986], ["Ta", 0.3473, 0.3871, 0.435], ["N", 0.8749, 0.0905, 0.6498], ["N", 0.5263, 0.975, 0.3585], ["O", 0.9308, 0.8469, 0.6857], ["N", 0.2995, 0.2203, 0.3592], ["O", 0.9959, 0.6268, 0.7358], ["O", 0.8704, 0.2053, 0.8829], ["O", 0.7452, 0.8855, 0.3692], ["O", 0.555, 0.5105, 0.1175], ["Ta", 0.1708, 0.111, 0.4397], ["Ta", 0.4798, 0.2689, 0.6763], ["Sr", 0.6611, 0.9919, 0.1802], ["N", 0.8978, 0.7341, 0.9984], ["O", 0.1526, 0.1001, 0.0733], ["O", 0.7975, 0.4064, 0.6342], ["Ta", 0.9193, 0.5788, 0.0608], ["O", 0.9465, 0.6216, 0.2275], ["Ta", 0.4495, 0.1171, 0.4104], ["Ta", 0.9089, 0.2504, 0.2705], ["O", 0.95, 0.8847, 0.203], ["O", 0.7602, 0.9647, 0.8445], ["O", 0.5486, 0.2081, 0.2895], ["O", 0.653, 0.7533, 0.1605], ["O", 0.9574, 0.7951, 0.4561], ["O", 0.5972, 0.6947, 0.4094], ["Ta", 0.0242, 0.0057, 0.6573], ["Ta", 0.5922, 0.362, 0.2177], ["O", 0.5933, 0.2784, 0.0527], ["N", 0.1858, 0.1177, 0.6133], ["O", 0.3748, 0.1671, 0.1151], ["Sr", 0.6376, 0.5221, 0.5498], ["O", 0.4314, 0.4132, 0.2933], ["O", 0.0842, 0.1653, 0.29], ["O", 0.1899, 0.595, 0.2168], ["O", 0.4123, 0.6905, 0.2368], ["Ta", 0.3089, 0.9505, 0.6075], ["O", 0.2008, 0.3602, 0.1302], ["O", 0.1926, 0.4416, 0.4134], ["O", 0.1638, 0.818, 0.1267], ["O", 0.7257, 0.653, 0.7159], ["O", 0.1148, 0.7846, 0.897], ["O", 0.0816, 0.0981, 0.7991], ["Ta", 0.472, 0.895, 0.9017], ["N", 0.2916, 0.9982, 0.4258], ["Ta", 0.9421, 0.4004, 0.5658], ["N", 0.2768, 0.6043, 0.9755], ["Ta", 0.748, 0.8151, 0.7381], ["O", 0.3938, 0.3705, 0.9689], ["O", 0.3669, 0.9358, 0.775], ["O", 0.4466, 0.0911, 0.5831], ["O", 0.8521, 0.0883, 0.2957], ["Ta", 0.1387, 0.6307, 0.8311], ["Ta", 0.1918, 0.2565, 0.7385], ["Ta", 0.5749, 0.6365, 0.2383], ["Ta", 0.4658, 0.1994, 0.9785], ["O", 0.017, 0.0202, 0.4685], ["Ta", 0.5853, 0.8543, 0.4664], ["O", 0.0554, 0.5226, 0.9674], ["O", 0.5293, 0.4158, 0.7268], ["O", 0.0044, 0.4046, 0.2683], ["O", 0.7865, 0.4972, 0.0202], ["Ta", 0.2205, 0.2076, 0.1849], ["O", 0.9229, 0.2856, 0.4449], ["Ta", 0.7723, 0.1168, 0.7787]]}, "structure_after_r2scan": {"lattice_angstrom": [[11.207, -0.596, 0.474], [-0.596, 10.773, 0.033], [0.474, 0.033, 10.738]], "sites_fractional": [["N", 0.5322, 0.0579, 0.9493], ["Ta", 0.2883, 0.647, 0.5481], ["O", 0.1591, 0.267, 0.938], ["O", 0.2682, 0.4253, 0.7934], ["Ta", 0.2529, 0.4426, 0.968], ["Ta", 0.8865, 0.9203, 0.3774], ["N", 0.6515, 0.8948, 0.5876], ["N", 0.3847, 0.8093, 0.5261], ["O", 0.3327, 0.308, 0.6035], ["O", 0.691, 0.5242, 0.2668], ["Ta", 0.0073, 0.7191, 0.6008], ["O", 0.0794, 0.3356, 0.6759], ["Ta", 0.9916, 0.1479, 0.9813], ["O", 0.5787, 0.8033, 0.8426], ["O", 0.3858, 0.8401, 0.036], ["Ta", 0.2708, 0.7139, 0.133], ["Ta", 0.0773, 0.5161, 0.3807], ["N", 0.2096, 0.6476, 0.709], ["Ta", 0.044, 0.8731, 0.0622], ["N", 0.1289, 0.8674, 0.6218], ["O", 0.417, 0.5425, 0.5317], ["Sr", 0.6852, 0.5041, 0.8592], ["O", 0.3927, 0.2135, 0.8069], ["O", 0.5175, 0.2925, 0.4617], ["O", 0.9909, 0.246, 0.1328], ["O", 0.9161, 0.9839, 0.0171], ["O", 0.1424, 0.6822, 0.4634], ["O", 0.76, 0.2899, 0.2184], ["O", 0.6246, 0.1722, 0.7061], ["N", 0.9672, 0.5297, 0.5356], ["Ta", 0.3801, 0.3944, 0.4279], ["N", 0.9021, 0.1504, 0.6438], ["N", 0.5341, 0.9852, 0.3316], ["O", 0.9059, 0.8624, 0.692], ["N", 0.2922, 0.248, 0.3427], ["O", 0.972, 0.6533, 0.7706], ["O", 0.85, 0.2034, 0.9254], ["O", 0.7304, 0.8744, 0.3475], ["O", 0.5798, 0.5261, 0.074], ["Ta", 0.1784, 0.1199, 0.4289], ["Ta", 0.4985, 0.2587, 0.6494], ["Sr", 0.6844, 0.0032, 0.1373], ["N", 0.9768, 0.6984, 0.0485], ["O", 0.1234, 0.063, 0.0527], ["O", 0.8164, 0.3575, 0.7293], ["Ta", 0.9523, 0.5264, 0.089], ["O", 0.9471, 0.4664, 0.2643], ["Ta", 0.4488, 0.1201, 0.3736], ["Ta", 0.8879, 0.2658, 0.3107], ["O", 0.9589, 0.8815, 0.2303], ["O", 0.7599, 0.9898, 0.8186], ["O", 0.5326, 0.2225, 0.2258], ["O", 0.6382, 0.7798, 0.1298], ["O", 0.9093, 0.7706, 0.475], ["O", 0.5743, 0.69, 0.3895], ["Ta", 0.0162, 0.0142, 0.663], ["Ta", 0.6258, 0.3808, 0.1717], ["O", 0.6122, 0.3059, 0.9983], ["N", 0.1873, 0.1093, 0.6155], ["O", 0.34, 0.1605, 0.0942], ["Sr", 0.6987, 0.5441, 0.4988], ["O", 0.4759, 0.4433, 0.2822], ["O", 0.0917, 0.118, 0.2814], ["O", 0.1388, 0.6123, 0.23], ["O", 0.3979, 0.669, 0.2216], ["Ta", 0.2957, 0.948, 0.5993], ["O", 0.1971, 0.3836, 0.1435], ["O", 0.2325, 0.4852, 0.432], ["O", 0.1784, 0.852, 0.1534], ["O", 0.7313, 0.6632, 0.6927], ["O", 0.1265, 0.8393, 0.8986], ["O", 0.0621, 0.1103, 0.8118], ["Ta", 0.4593, 0.9077, 0.8902], ["N", 0.29, 0.0048, 0.4071], ["Ta", 0.9273, 0.3493, 0.5931], ["N", 0.2543, 0.6251, 0.9803], ["Ta", 0.719, 0.831, 0.7209], ["O", 0.4005, 0.3879, 0.9841], ["O", 0.3565, 0.9393, 0.7637], ["O", 0.4439, 0.0871, 0.5571], ["O", 0.8521, 0.0949, 0.3358], ["Ta", 0.1109, 0.6648, 0.8639], ["Ta", 0.2001, 0.2621, 0.7426], ["Ta", 0.57, 0.6415, 0.2088], ["Ta", 0.4631, 0.2142, 0.9686], ["O", 0.0114, 0.0129, 0.481], ["Ta", 0.5628, 0.8547, 0.4459], ["O", 0.059, 0.488, 0.9484], ["O", 0.5748, 0.4108, 0.6778], ["O", 0.0358, 0.3267, 0.4142], ["O", 0.8067, 0.4705, 0.0418], ["Ta", 0.1884, 0.2074, 0.1545], ["O", 0.8105, 0.3183, 0.4663], ["Ta", 0.7749, 0.1573, 0.7723]]}, "run_times": ["r²SCAN and HSE06 on the channel's crystal in our DFT code (8 atoms): 28 s on 16 vCPUs (AMD EPYC).", "melt, quench and vibrations of the glass with PET-MAD, 6 runs (94 atoms): 1,046 to 1,447 s each on 4 vCPUs (Intel Xeon).", "r²SCAN relaxation of the glass in our DFT code, 6 runs (94 atoms): 222 to 1,419 s each on 16 vCPUs (Intel Xeon).", "levels of the glass in our DFT code, once with HSE06 and twice with dielectric-dependent PBE0, 6 runs (94 atoms): 174 to 689 s each on 16 vCPUs (AMD EPYC, Intel Xeon).", "melt and quench of the insulator on the channel with PET-MAD, 10 runs (234 atoms): 717 to 6,913 s each on 16 vCPUs (AMD EPYC, Intel Xeon).", "r²SCAN relaxation of the stack in our DFT code, 10 runs (234 atoms): 227 to 833 s each on 16 vCPUs (AMD EPYC, Intel Xeon)."]}